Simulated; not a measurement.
{"material": "amorphous Ge₅₀Se₂₉Te₂₁", "nominal_atomic_percent": {"Ge": 50.0, "Se": 29.0, "Te": 21.0}, "how_its_cells_were_made": "A learned potential (a NEP) cooled 6 melts of about 100 atoms (starting temperature 1200 K) at 0.7 K/ps, under 0.3 GPa, and another, PET-MAD, annealed them. VASP, in r²SCAN+rVV10 without spin, then relaxed each glass's atoms and volume at 0 K. The melts were cooled under a load, which was chosen to bring six trial glasses near their measured densities. So fast a quench leaves more disorder than a real glass has, and the composition may really crystallise or unmix.", "cell": "Number 1 of 6. One cell's values scatter about the glass's.", "atoms_in_the_cell": {"Ge": 50, "Se": 29, "Te": 21}, "structure": {"method": "A learned potential's quench, last relaxed in r²SCAN+rVV10 by our DFT code.", "cubic_cell_side_angstrom": 14.023, "positions_angstrom": {"Ge": [[7.47, 12.14, 2.97], [3.73, 11.94, 8.63], [10.24, 3.36, 0.14], [1.64, 11.53, 10.02], [12.58, 5.01, 9.28], [0.37, 4.81, 13.01], [6.88, 9.4, 13.05], [5.92, 10.11, 9.97], [5.05, 12.27, 2.07], [13.92, 13.46, 10.13], [13.14, 6.28, 4.6], [6.87, 5.51, 2.96], [2.24, 13.65, 7.39], [8.26, 6.07, 6.96], [8.85, 12.29, 10.93], [0.27, 2.82, 5.02], [9.77, 9.9, 10.81], [8.68, 9.51, 6.69], [2.18, 6.52, 8.3], [5.15, 8.76, 2.83], [0.55, 4.95, 1.49], [0.93, 11.02, 1.94], [4.82, 5.16, 4.6], [0.62, 10.08, 13.58], [10.12, 11.37, 3.48], [3.11, 5.27, 1.81], [12.01, 12.62, 0.5], [1.97, 13.49, 12.87], [12.24, 10.99, 7.48], [9.35, 5.81, 3.06], [1.18, 8.66, 7.57], [5.87, 5.76, 9.98], [11.95, 3.45, 5.91], [9.53, 1.45, 4.27], [4.22, 5.52, 7.11], [7.14, 4.94, 13.57], [2.83, 2.91, 10.65], [7.78, 0.89, 12.23], [9.62, 12.3, 13.5], [11.07, 9.09, 12.9], [2.26, 6.59, 12.89], [8.2, 2.91, 7.67], [2.14, 0.64, 4.15], [13.36, 1.25, 11.74], [11.72, 8.26, 1.63], [11.96, 4.39, 12.51], [2.05, 10.9, 4.59], [5.33, 1.36, 12.76], [5.82, 13.59, 6.82], [10.63, 3.76, 3.83]], "Se": [[0.73, 12.88, 5.58], [6.31, 7.26, 1.38], [4.81, 3.85, 8.7], [13.97, 7.15, 2.31], [7.42, 3.97, 5.7], [2.54, 11.04, 12.26], [9.99, 11.52, 5.91], [12.7, 11.14, 12.54], [1.15, 2.44, 12.81], [6.98, 3.55, 1.6], [1.14, 5.07, 5.36], [0.91, 4.71, 9.28], [0.33, 13.29, 1.2], [12.53, 10.6, 2.38], [0.76, 1.07, 8.6], [11.6, 0.83, 13.17], [5.97, 7.11, 7.73], [11.6, 5.46, 7.16], [3.79, 3.42, 3.34], [6.52, 11.65, 11.93], [4.23, 10.2, 1.14], [0.18, 7.95, 12.68], [8.62, 4.73, 9.08], [11.94, 2.9, 10.44], [7.84, 8.4, 10.9], [3.85, 12.66, 4.16], [0.11, 9.76, 9.44], [9.03, 10.03, 0.3], [8.57, 3.29, 12.25]], "Te": [[9.8, 6.1, 0.49], [3.44, 7.35, 10.45], [13.56, 8.81, 5.59], [3.41, 9.88, 6.94], [12.95, 3.06, 2.52], [10.22, 8.04, 4.0], [11.29, 13.83, 3.35], [11.33, 6.47, 11.0], [3.23, 7.3, 3.9], [3.83, 0.26, 0.75], [7.01, 0.45, 4.38], [3.61, 1.55, 6.29], [10.78, 8.93, 8.54], [6.41, 10.15, 4.62], [7.0, 1.0, 8.83], [8.3, 0.15, 0.75], [7.54, 11.45, 8.27], [11.51, 12.91, 9.34], [4.46, 3.87, 12.79], [10.36, 1.51, 6.87], [3.9, 0.36, 10.77]]}}, "density": {"method": "The volume that VASP's r²SCAN+rVV10 gave after the learned potential's quench.", "known_error": "It was about 4% under the measured density in 32 chalcogenide glasses and films.", "g_per_cm3": 5.18}, "thermal_conductivity": {"method": "Calculated by the harmonic theory of Allen and Feldman, in r²SCAN+rVV10 without spin, by our plane-wave PAW DFT code. That relaxed the cell's atoms again at its volume, to 0.003 eV/Å, and found its force constants by perturbation theory, at 300 eV and Γ. They were interpolated to 4×4×4 wavevectors. The long-ranged forces of the Born charges are left out in this cell, where the filled and empty levels at that k-point, which may be a defect's, lie within 0.5 eV, and the levels there are smeared by 0.05 eV. A mode's diffusivity sums its couplings to the others by the heat flux, and we gave that sum's delta function a Gaussian's standard deviation of 0.37 meV, which is four spacings of the lower half of the modes. The modes have Bose–Einstein statistics, and the structure is frozen at every temperature. Anharmonicity, the long free paths of sound waves, any electrons' heat and a film's interfaces are left out.", "known_error": "It usually reads low, and it failed its check on changes. For about 35 chalcogenide glasses and films at room temperature, it gave a median of about 0.75 of the measured value, and 0.6 to 1.15 for eight in ten. Most bulk selenides read about 0.7, as did Ge₂Sb₂Te₅, the best-measured film, while one laboratory's films and two Te-rich glasses mostly read high. It followed the changes among bulk Ge–Ga–Se glasses, but among like tellurides it did worse than assuming none. Other temperatures are unchecked, and many such glasses soften or crystallise below 600 K.", "at_300_k_w_per_m_k": 0.2, "along_x_y_and_z_at_300_k_w_per_m_k": [0.205, 0.196, 0.197], "by_temperature_w_per_m_k": {"100 K": 0.181, "150 K": 0.192, "200 K": 0.196, "250 K": 0.198, "300 K": 0.2, "400 K": 0.201, "500 K": 0.201, "600 K": 0.202}}, "run_times": ["r²SCAN+rVV10 relaxation, perturbation theory and Allen–Feldman sums in our DFT code (100 atoms): 896 s on 16 vCPUs (AMD EPYC)."]}